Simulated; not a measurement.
{"formula": "Nd2Te3", "space_group": "Pnma", "property": "lattice thermal conductivity", "of": {"temperature_K": 600}, "method": {"name": "the phonons' Boltzmann equation with three-phonon, four-phonon and isotope scattering, and wave-like tunnelling between branches, on forces from r²SCAN+rVV10", "program": "Our DFT code, phono3py 4.13 and FourPhonon 1.3, with our own scripts for the force constants", "known_error": "In our test of r²SCAN near 300 K on 44 crystals that are bonded in three dimensions, it lay typically 13% above single crystals' measured values and 50% above polycrystals', and one in ten was off by a factor of 2."}, "notes": ["The conductivity is a mean over directions, for the perfect lattice as it is at 0 K, whether or not that survives to this temperature.", "The force constants were fitted to the forces in 70 randomly displaced supercells, without the long-range forces of Born charges, for which the crystal's gap in r²SCAN+rVV10 is too narrow.", "The strongest bonds set the cubic forces' share, which says little of a loosely held atom.", "The carriers' medians are weighted by the heat that each mode carries, and that of the free path needn't be the product of the other two. These medians follow whichever modes still carry the heat, so more scattering can raise them.", "Branches are counted from the lowest at each wavevector.", "The phonons' mesh has 325 wavevectors, and a listed mode's share of the heat is that of all its equivalent wavevectors together. The modes nearest Γ also stand for the longer waves that the mesh misses, so their shares, and those of the lowest frequencies, depend on the mesh.", "Tunnelling between branches is in the conductivity, and is left out of the shares of the heat and of the medians.", "The 4f levels of Nd, which scatter phonons and hold heat in a real crystal, are left out.", "An element's sites are numbered in the order in which the structure lists them.", "Wavevectors q are in the reciprocal axes of the conventional cell.", "Our tests of these vibrations against measurement had no crystal with a partly filled 4f shell in the core.", "The values leave out spin–orbit coupling.", "The remaining notes are on the crystal's structure and ground state.", "Nd is calculated as trivalent, with its 4f electrons held in the core, so their moment and levels are left out. Its PAW file is pslibrary's, regenerated with an added f projector that was set by agreement with VASP.", "The ground state leaves out spin–orbit coupling, which may narrow or close its gap.", "Without spin–orbit coupling, a narrow gap in r²SCAN+rVV10 of a compound of Sb, Te, Hg or Tl can be too wide as well as too narrow."], "caution": "The crystal's structure or ground state is in some doubt; see the notes after the results.", "values": {"conductivity_W_per_m_K": 1.0, "conductivity_by_axis_W_per_m_K": {"a": 0.99, "b": 1.3, "c": 0.82}, "isotopically_pure_conductivity_W_per_m_K": 1.1, "conductivity_in_100_nm_grains_W_per_m_K": 0.92, "conductivity_by_axis_within_one_100_nm_grain_W_per_m_K": {"a": 0.88, "b": 1.2, "c": 0.72}, "frequency_below_which_heat_is_carried_in_100_nm_grains_cm-1": {"50%": 47, "90%": 110}, "percent_of_heat_by_the_lowest_three_branches_in_100_nm_grains": 41, "lattice_thermal_diffusivity_mm2_per_s": 0.83, "isochoric_heat_capacity_MJ_per_m3_K": 1.27, "heat_carriers": {"median_free_path_nm": 7.6, "median_speed_km_per_s": 1.6, "median_lifetime_ps": 4.5, "percent_of_heat_capacity_that_carries_half_the_heat": 2.1}, "frequency_below_which_heat_is_carried_cm-1": {"50%": 43, "90%": 106}, "percent_of_heat_by_frequency_cm-1": {"0 to 20": 16, "20 to 40": 31, "40 to 60": 20, "60 to 80": 14, "80 to 100": 7, "100 to 120": 7, "120 to 140": 3, "over 140": 2}, "percent_of_heat_by_branch": {"1": 17, "2": 15, "3": 17, "4": 4, "5": 4, "6": 4, "7 to 60": 40}, "modes_that_carry_the_most_heat": [{"branch": 3, "at": "q = (0, 1/13, 0)", "equivalent_wavevectors": 2, "frequency_cm-1": 21, "speed_km_per_s": 3.6, "lifetime_ps": 32, "percent_of_heat": 3.9}, {"branch": 3, "at": "q = (1/5, 1/13, 0)", "equivalent_wavevectors": 4, "frequency_cm-1": 30, "speed_km_per_s": 3.6, "lifetime_ps": 11, "percent_of_heat": 2.1}, {"branch": 3, "at": "q = (1/5, 0, 0)", "equivalent_wavevectors": 2, "frequency_cm-1": 21, "speed_km_per_s": 3.8, "lifetime_ps": 17, "percent_of_heat": 2.0}, {"branch": 3, "at": "q = (0, 0, 1/5)", "equivalent_wavevectors": 2, "frequency_cm-1": 18, "speed_km_per_s": 3.2, "lifetime_ps": 22, "percent_of_heat": 2.0}, {"branch": 3, "at": "q = (0, 1/13, 1/5)", "equivalent_wavevectors": 4, "frequency_cm-1": 29, "speed_km_per_s": 3.6, "lifetime_ps": 8.7, "percent_of_heat": 1.7}, {"branch": 1, "at": "q = (1/5, 1/13, 1/5)", "equivalent_wavevectors": 8, "frequency_cm-1": 18, "speed_km_per_s": 1.9, "lifetime_ps": 16, "percent_of_heat": 1.5}, {"branch": 1, "at": "q = (0, 1/13, 1/5)", "equivalent_wavevectors": 4, "frequency_cm-1": 14, "speed_km_per_s": 1.8, "lifetime_ps": 31, "percent_of_heat": 1.5}, {"branch": 3, "at": "q = (1/5, 0, 1/5)", "equivalent_wavevectors": 4, "frequency_cm-1": 28, "speed_km_per_s": 3.4, "lifetime_ps": 8.1, "percent_of_heat": 1.4}], "heat_capacity_weighted_anharmonic_linewidth_percent_of_frequency": 2.5, "cubic_forces_at_classical_thermal_displacements_percent_of_harmonic": 25, "four_phonon_percent_of_heat_carrying_phonons_scattering": 14, "tunnelling_percent_of_conductivity": 22}, "structure": {"cell": {"a": 12.294, "b": 4.411, "c": 11.982}, "sites": [["Nd", "4c", 0.0166, 0.25, 0.1874], ["Nd", "4c", 0.1961, 0.25, 0.4985], ["Te", "4c", 0.1193, 0.25, 0.9428], ["Te", "4c", 0.2748, 0.25, 0.1982], ["Te", "4c", 0.4569, 0.25, 0.8764]], "relaxed_in": "r²SCAN+rVV10", "starting_structure": "a measured one from the Crystallography Open Database"}, "ground_state": {"method": "r²SCAN+rVV10", "program": "our DFT code", "energy_above_hull_meV_per_atom": 0, "magnetic_order_without_4f_moments": "none"}, "notes_on_the_results": {"notes": ["The conductivity would be 14% higher without four-phonon scattering, and unchanged in the relaxation-time approximation.", "Our own correction for the longest sound waves, which phono3py's mesh samples poorly, gives 9% of the conductivity.", "The grains' walls are taken to scatter every phonon. The conductivity in grains includes 0.23 W/(m K) of tunnelling, which was calculated again with the walls' scattering added to the modes' widths. The values by axis within one grain include tunnelling.", "Tunnelling isn't calculated again for the mean values without four-phonon scattering and with one isotope of each element, but is held at 0.23 W/(m K).", "By the fitted force constants, the lowest optical mode at Γ is 38 cm⁻¹, with 52% of its kinetic energy on Nd (44% on Nd2) and 48% on Te (31% on Te2); and the lowest mode of the waves that double the cell, at q = (1/2, 0, 0), is 26 cm⁻¹, moving the atoms mostly along c, with 55% of its kinetic energy on Te (19% on Te2 and 18% on Te1) and 45% on Nd (26% on Nd2 and 20% on Nd1). Under 40 cm⁻¹ the fit can be off by tens of cm⁻¹, and can hide a weak instability. A mode can be low because its atoms are heavy, so these shares needn't show which atom is held most loosely.", "A separate calculation of its harmonic spectrum, by frozen waves, found no imaginary mode at its own wavevectors.", "The remaining notes are on the crystal's structure and ground state.", "Learned potentials relaxed some other structures of this formula and put them higher, and DFT didn't calculate them, so one may still be lower.", "A further run in VASP shows that spin–orbit coupling may open, close or invert a gap in the ground state."]}, "run_times": {"this_property": ["Drawing of randomly displaced supercells: 2 s on 4 vCPUs (Intel Xeon).", "Our DFT code, r²SCAN+rVV10 single point, 74 runs: from 35 s (80 atoms, 6 k-points) to 6.8 min (100 atoms, 18 k-points) on 16 vCPUs, summing to 2.6 h.", "phono3py and FourPhonon, phonon Boltzmann transport with three-phonon scattering and randomly sampled four-phonon processes, after a fit of force constants to given forces (20 atoms, 325 three-phonon q-points): 3.1 min on 16 vCPUs (Intel Xeon).", "Together these used 42 vCPU-hours."]}}